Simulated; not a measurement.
{"formula": "V2FeNi", "space_group": "P4/mmm", "property": "electric field gradients and quadrupole couplings", "method": {"name": "r²SCAN", "program": "our DFT code", "known_error": "In our tests on 74 crystals, none a known magnet or with a U, 83 quadrupole couplings lay typically 10% from the measured ones, but small ones can be far off, and in four salts with nearly degenerate d orbitals Fe's Mössbauer splittings were mostly 1.6 to 3 times too large."}, "notes": ["The gradients are for atoms at rest. Vzz is the tensor's principal value of largest size. A coupling is the size of eQVzz/h, for the isotope's tabulated quadrupole moment Q (Stone, IAEA, INDC(NDS)-0833, 2021).", "The gradient at Ni is less sure than the known error says. In our repeats of gradients over 0.3 × 10²¹ V/m² that passed our other checks, our DFT code's and VASP's sizes differed by over a quarter at 17 of 48 sites of Ni and 12 of 44 of Ir, against 4% of all others.", "The gradients are those of the magnetic state, whose order, uneven filling of the orbitals or slight distortion can give a site a gradient or an asymmetry that the structure's symmetry forbids. Where it makes a site's atoms differ, the largest is given. An NQR line leaves out the hyperfine field of that order, which would split it.", "The remaining notes are on the crystal's structure and ground state.", "r²SCAN puts the magnetic metals Cr, Fe and Co too low in energy beside many of their compounds, so one that has been made can seem unstable, most of all where that element is among its competing phases.", "r²SCAN can give a metal moments that are too large, or that the real one lacks, and can choose the wrong order."], "caution": "Some of these results are doubtful; see the notes after them.", "structure": {"cell": {"a": 2.963, "c": 5.676}, "sites": [["V", "2g", 0, 0, 0.2492], ["Fe", "1c", 0.5, 0.5, 0], ["Ni", "1d", 0.5, 0.5, 0.5]], "relaxed_in": "r²SCAN", "starting_structure": "a calculated one from the Alexandria database"}, "values": {"sites": {"V": {"Vzz_1e21_V_per_m2": -0.2, "asymmetry": 0.0, "Vzz_axis": "along c (towards a neighbouring V)", "isotope": "51V", "quadrupole_coupling_size_MHz": 0.247, "highest_NQR_line_MHz": 0.053}, "Fe": {"Vzz_1e21_V_per_m2": 0.41, "asymmetry": 0.0}, "Ni": {"Vzz_1e21_V_per_m2": 0.08, "asymmetry": 0.0, "isotope": "61Ni", "quadrupole_coupling_size_MHz": 0.323, "highest_NQR_line_MHz": 0.161}}}, "ground_state": {"method": "r²SCAN", "program": "our DFT code", "energy_above_hull_meV_per_atom": 131, "magnetic_order": "ferrimagnetic"}, "notes_on_the_results": {"notes": ["By Löwdin's projections, V's d orbitals hold 3.94 electrons, and dxy + dx²−y² − (dxz + dyz)/2 − dz² is −0.02, with z along the axis of Vzz. These counts move charge from anions to cations, so they compare only between sites with like neighbours, and to about 0.03 electron. A positive imbalance makes Vzz more positive, but uneven p orbitals, which aren't counted, often outweigh it.", "At Fe and Ni, a coarser mesh of k-points may change the gradient by up to a quarter, or by 0.04 × 10²¹ V/m² where it is small.", "The remaining notes are on the crystal's structure and ground state.", "The crystal's relaxation moved far from the starting structure."]}, "run_times": {"this_property": ["Our DFT code, r²SCAN single point with electric field gradients, 2 runs (4 atoms, spin-polarised): 37 s (7,938 k-points) and 64 s (20,384 k-points) on 16 vCPUs (AMD EPYC).", "Our DFT code, r²SCAN single point (4 atoms, 4,096 k-points, spin-polarised): 2.9 min on 4 vCPUs (Intel Xeon).", "Together these used 39 vCPU-minutes."]}}